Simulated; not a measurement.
{"formula": "ThNi2", "space_group": "P6/mmm", "property": "plasma frequency and Fermi velocity", "method": {"name": "r²SCAN", "program": "The DFT code and BoltzTraP2 26.3.1", "known_error": "In our tests on 28 metals, its plasma frequencies missed the measured ones by 13% in the median and were mostly too high, most of all in the magnets Fe and FeSn, at 1.7 and 2.6 times the measured."}, "notes": ["BoltzTraP2 interpolated the bands from 270 irreducible k-points. The sums over the Fermi surface are at 300 K, without spin–orbit coupling. The plasma frequency is Drude's, unscreened. All electrons are taken to have one mean free path λ, which isn't calculated. Correlations that make electrons heavier are left out.", "The remaining notes are on the crystal's structure and ground state.", "A real form can lie above another if it is made at high pressure or temperature. DFT can also misrank two forms, as r²SCAN puts rutile above anatase, and hcp Co above bcc."], "values": {"plasma_frequency_eV": 4.62, "rms_fermi_velocity_1e5_m_per_s": 3.66, "resistivity_times_mean_free_path_1e-16_ohm_m2": 9.44, "lowest_plasma_frequency_eV": 4.54, "highest_plasma_frequency_eV": 4.79, "resistivity_times_mean_free_path_along_best_axis_1e-16_ohm_m2": 9.43, "resistivity_times_mean_free_path_along_worst_axis_1e-16_ohm_m2": 9.44}, "structure": {"cell": {"a": 4.073, "c": 3.783}, "sites": [["Th", "1a", 0, 0, 0], ["Ni", "2d", "1/3", "2/3", 0.5]], "relaxed_in": "r²SCAN", "starting_structure": "a measured one from the Crystallography Open Database"}, "ground_state": {"method": "r²SCAN", "program": "dft", "energy_above_hull_meV_per_atom": 36, "magnetic_order": "none"}, "notes_on_the_results": {"notes": ["The plasma frequency is 4.54 eV in the ab plane and 4.79 along c, with a root mean square of 4.62. On their own k-mesh, these sums have 1.10 states per eV and atom at the Fermi level.", "The resistivity times λ is 9.44 × 10⁻¹⁶ Ω m² in the ab plane and 9.43 along c, with a harmonic mean of 9.44.", "The remaining notes are on the crystal's structure and ground state.", "The crystal lies 36 meV per atom above another structure of this formula, one built by analogy with a form of ThPt₂, in space group I4/mmm."]}, "run_times": {"this_property": ["r²SCAN single point with band energies, 3 runs (3 atoms, 1,100 k-points): from 9 s (bands at 133 k-points) to 15 s (bands at 320 k-points) on 4 vCPUs (AMD EPYC), summing to 34 s.", "BoltzTraP2, band interpolation and Boltzmann transport, 2 runs (3 atoms, 3 bands): 8 s (133 irreducible k-points) and 9 s (270 irreducible k-points) on 4 vCPUs (AMD EPYC).", "Together these used 3.4 vCPU-minutes."]}}